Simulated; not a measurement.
{"formula": "Ba2MgZn3Sn4", "space_group": "P-4m2", "property": "Bader charges", "method": {"name": "r²SCAN, with Bader's analysis of the density", "program": "our DFT code", "known_error": "In our tests on over 100 crystals, our DFT code's and VASP's mean charges of an element differed by 0.01 e in the median, and by about 0.3 e at most, in perchlorates, where our DFT code's match a calculation with all the electrons."}, "notes": ["Sites are numbered by element in the order of the structure's list, and are given only where an element's atoms differ by 0.05 e or more.", "A Bader charge is not an oxidation state: in a salt it's usually smaller, and in an alloy it also counts how the atoms share the space.", "Our own script averages the atoms' charges, and gives any maximum of the density on a bond between two like atoms of a non-metal or metalloid to those atoms.", "Electrons between the atoms, as in an electride, count as an atom's unless the density has a maximum there.", "The values leave out spin–orbit coupling."], "structure": {"cell": {"a": 4.764, "c": 11.633}, "sites": [["Ba", "2g", 0, 0.5, 0.2521], ["Mg", "1a", 0, 0, 0], ["Zn", "1b", 0.5, 0.5, 0], ["Zn", "2g", 0, 0.5, 0.6326], ["Sn", "1c", 0.5, 0.5, 0.5], ["Sn", "1d", 0, 0, 0.5], ["Sn", "2g", 0, 0.5, 0.8632]], "relaxed_in": "r²SCAN", "starting_structure": "a calculated one from the Alexandria database"}, "values": {"mean_charges_e": {"Ba": 1.25, "Mg": 1.48, "Zn": -0.11, "Sn": -0.91}, "charges_of_unlike_sites_e": {"Sn1": -0.42, "Sn2": -0.41, "Sn3": -1.41}, "mean_basin_volumes_Å3": {"Ba": 28.1, "Mg": 7.8, "Zn": 20.2, "Sn": 34.8}}, "ground_state": {"method": "r²SCAN", "program": "our DFT code", "energy_above_hull_meV_per_atom": 8, "magnetic_order": "none"}, "run_times": {"this_property": ["Our DFT code, r²SCAN single point with Bader charges (10 atoms, 384 k-points): 46 s on 4 vCPUs (AMD EPYC)."]}}